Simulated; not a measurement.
{"property": "adsorption energy", "adsorbate": "Hacac", "adsorbate_name": "acetylacetone (enol)", "adsorbate_formula": "C5H8O2", "surface": "bare monoclinic HfO₂(001)", "series": ["Adsorption of Hacac on bare HfO₂, changing its form and face", "Adsorption of Hacac on monoclinic HfO₂(001), changing how the surface is ended"], "definition": "The energy of the slab with one adsorbate, less those of the relaxed clean slab and the free adsorbate, so that a negative one means binding. It has no zero-point, thermal or spin–orbit term.", "method": "Plane-wave PAW DFT, with a dipole correction and Gaussian smearing of 0.01 eV, extrapolated to none. r²SCAN+rVV10 relaxed the slabs at a cutoff of 570 eV with the Γ point. rev-vdW-DF2, RPBE-D3, HSE06-D3 and ωB97M-V are self-consistent single points on those structures, at 510 eV (570 for ωB97M-V). D3 is the dftd3 library's, with zero damping for RPBE and Becke–Johnson damping for HSE06. The free adsorbate is in a box, at Γ, relaxed from a conformer that the learned potential OrbMol chose. The DFT code's cutoffs are the middle of a smooth edge, and its single points have its search for lower electronic states. The slab's runs have no spin, and that with the adsorbate was tested for a magnetic state.", "slab": "The slab was cut from the bulk crystal, with 4 trilayers, of which the lowest is held. Its back is bare and relaxed. Its cell has 64 O and 32 Hf, and one adsorbate on one side, which is 0.95 per nm².", "search": "The learned potential PET-MAD with D3 and another learned potential proposed poses from 240 starts and 48 further moves. DFT took a few steps in 12 trials, and went on to relax 5. The search was for the whole molecule, and didn't look for its reactions, whose products may lie much lower. Starts were put in contact, so a barrier may lie between the gas and a structure here.", "known_errors": "Against 25 measured energies of small molecules on bare MgO, TiO₂ and ZnO, r²SCAN+rVV10 passed our check. It missed them by 0.12 eV on average (20% of their mean), always binding too strongly, and changes between like cases by 0.08 eV (23%). The other methods' errors in the energies were 9% in rev-vdW-DF2, 17% in RPBE-D3, 24% in HSE06-D3 and 19% in ωB97M-V. In 76 adsorptions of molecules on silicon and, less often, its oxide and nitride, mostly weak ones, the mean differences from our values corrected to CCSD(T) were 8% (0.05 eV) for r²SCAN+rVV10, 10% for rev-vdW-DF2, 12% for ωB97M-V, 15% for RPBE-D3 and 17% for HSE06-D3. In 70 random cases, two searches that were at least as thorough as this one differed by over 0.05 eV in five (by up to 1.2 eV, or about 50%), and in a sixth only one of them found a minimum with the molecule whole. So a lower structure is missed in a few per cent or more. In 25 cases, 1.3 to 2 times the area moved the energy by 0.02 eV on average (1%), and 0.19 at most. In 27 cases on nine crystalline faces, a slab half as thick again moved it by 0.01 eV on average (1%) and 0.08 at most, but on rutile TiO₂(110) the thickness moved it by up to 0.3 eV (12%).", "notes": ["The energies here count from a higher, metastable form."], "adsorption_energy_eV": {"r²SCAN+rVV10": -2.82, "rev-vdW-DF2": -2.3, "RPBE-D3": -1.81, "HSE06-D3": -2.95, "ωB97M-V": -3.05}, "agreement": "The 5 functionals agree on the sign. They span 1.24 eV, or 44% of r²SCAN+rVV10's value.", "lower_product_from_another_start": {"about": "So in r²SCAN+rVV10 the whole adsorbate is at best metastable. The barrier to this wasn't calculated and may be high, and other products may lie lower.", "binding": "It is split into C5H7O2 (bonded to the surface's Hf) and H (bonded to the surface's O). Within the adsorbate 1 O–H bond opened. Within the slab 1 Hf–O bond opened and 1 Hf–O bond formed.", "energy_from_the_same_zero_eV": {"r²SCAN+rVV10": -4.17, "rev-vdW-DF2": -3.57, "RPBE-D3": -3.1, "HSE06-D3": -4.17, "ωB97M-V": -4.28}}, "in_r²SCAN+rVV10": {"geometry": {"about": "A bond here is a distance within 0.4 Å of the sum of two covalent radii, or 0.3 Å with H.", "binding": "2 of its O are each bonded to 1 Hf of the surface; 1 of its C is bonded to 1 O of the surface. Within the adsorbate 1 O–H bond opened and 1 O–H bond formed. Within the slab 1 Hf–O bond opened and 1 Hf–O bond formed.", "bonds_to_the_surface": {"adsorbate O (which had bonds to 1 C and 1 H) to surface Hf (which had bonds to 5 O)": {"ang": [2.0], "bond_index_ICOBI": [0.74]}, "adsorbate O (which had bonds to 1 C) to surface Hf (which had bonds to 6 O)": {"ang": [2.31], "bond_index_ICOBI": [0.33]}, "adsorbate C (which had bonds to 2 C and 1 O) to surface O (which had bonds to 2 Hf)": {"ang": [1.43], "bond_index_ICOBI": [0.89]}}, "height_of_its_lowest_O_over_the_outermost_O_ang": 0.81, "angles_free_and_adsorbed_deg": {"at its bonded C": [[118.6, 120.1, 121.3], [108.9, 111.3, 112.1]]}, "largest_move_in_the_slab_but_for_H_ang": {"O": 2.33}, "shortest_distance_to_its_periodic_images_ang": 5.8}, "parts_of_the_energy_eV": {"straining_the_slab": 1.71, "straining_the_adsorbate": 2.5, "between_its_periodic_images_without_the_slab": 0.01, "joining_the_two_in_those_shapes": -7.04}, "rVV10's_term_within_the_whole_eV": -0.55, "bader_charges_e": {"net_on_the_adsorbate's_atoms": -0.09, "at_its_closest_bonds_before_and_after": {"adsorbate O (which had bonds to 1 C and 1 H)": [-1.2, -1.29], "surface Hf (which had bonds to 5 O)": [2.65, 2.64], "adsorbate O (which had bonds to 1 C)": [-1.2, -1.16], "surface Hf (which had bonds to 6 O)": [2.67, 2.71]}}, "dipole_of_the_free_adsorbate_debye": 3.12, "shift_of_the_vacuum_level_on_adsorption_eV": -0.56, "other_relaxed_structures": [{"binding": "1 of its O is bonded to 2 Hf of the surface; 1 of its O is bonded to 1 Hf of the surface; 1 of its C is bonded to 1 O of the surface.", "closest_bonds": ["adsorbate O (which had bonds to 1 C) to surface Hf (which had bonds to 5 O), 2.18 Å", "adsorbate O (which had bonds to 1 C and 1 H) to surface Hf (which had bonds to 5 O), 2.21 Å"], "energy_from_the_same_zero_eV": -2.73}, {"binding": "1 of its O is bonded to 1 Hf of the surface; 1 of its C is bonded to 1 O of the surface; 1 of its C is bonded to 1 Hf of the surface. Within the slab 1 Hf–O bond opened and 1 Hf–O bond formed.", "closest_bonds": ["adsorbate O (which had bonds to 1 C) to surface Hf (which had bonds to 5 O), 1.98 Å", "adsorbate C (which had bonds to 2 C and 1 O) to surface O (which had bonds to 2 Hf), 1.44 Å"], "energy_from_the_same_zero_eV": -2.44}], "structure": {"about": "In Å, from the slab's nearest atom, with z along the outward normal.", "cell_ang": [[10.179, 0.0, 0.0], [0.0, 10.368, 0.0], [0.0, 0.0, 31.0]], "adsorbate": ["C 0.22 -1.12 2.13", "C -0.69 -0.34 1.21", "O -1.71 -1.26 0.67", "C -1.30 0.82 1.90", "C -2.46 1.39 1.55", "C -3.05 2.58 2.21", "O -3.16 0.89 0.50", "H 0.61 -2.00 1.63", "H -0.34 -1.41 3.02", "H 1.04 -0.46 2.43", "H -0.74 1.24 2.73", "H -3.07 3.43 1.52", "H -4.09 2.38 2.49", "H -2.48 2.86 3.09", "H -2.52 -0.71 0.58"], "nearest_atoms_of_the_slab": ["O 0.00 0.00 0.00", "Hf -4.09 1.68 -1.08", "O 0.30 -2.94 -0.34", "Hf -0.65 -1.51 -1.37", "O -5.22 2.94 -0.17", "O -2.43 -2.41 -1.83", "O -2.36 5.37 -0.47", "O -2.64 2.77 -1.83", "O -4.99 -2.42 -0.25", "O -4.56 0.01 -2.19", "O 0.07 2.87 -0.28", "Hf 1.20 1.40 -1.10", "Hf -1.15 4.04 -1.33", "Hf -3.77 -3.68 -1.15", "O 2.94 0.29 -0.60", "O -1.80 -0.29 -2.99", "Hf 1.58 -3.96 -1.36", "O 0.67 -0.15 -2.43"]}}, "orbital_levels_from_the_vacuum_eV": {"about": "A thin slab's edges differ from a thick crystal's, and may be those of either face. An empty level within 1.2 eV of the vacuum is left out.", "r²SCAN+rVV10": {"clean_slab_over_the_whole_zone": {"highest_filled": -7.39, "lowest_empty": -3.16}, "free_adsorbate": {"highest_filled": -6.14, "lowest_empty": -2.11}, "with_the_adsorbate_on_the_mesh": {"highest_filled": -6.07, "lowest_empty": -2.59, "shares_of_those_on_the_adsorbate": [0.87, 0.0]}}, "HSE06": {"clean_slab_over_the_whole_zone": {"highest_filled": -8.09, "lowest_empty": -2.76}, "free_adsorbate": {"highest_filled": -6.67, "lowest_empty": -1.78}, "with_the_adsorbate_on_the_mesh": {"highest_filled": -6.6, "lowest_empty": -2.24, "shares_of_those_on_the_adsorbate": [0.89, 0.0]}}}, "runs_below": "They are those on the slab with its adsorbate, and any that ran out of memory. The references' had like inputs, and are left out with their warnings. The first steps were stopped after six on purpose, which the DFT code can call a failure.", "run_times": ["relaxations with a learned potential, and not DFT (111 atoms): 46 s on one shared H100.", "search for poses with the learned potential PET-MAD-S 1.6.0 and D3 (111 atoms): 1,550 s on 16 vCPUs (AMD EPYC).", "r²SCAN+rVV10 first steps from several poses in the DFT code, 4 runs (111 atoms): 227 to 523 s each on 8 vCPUs (AMD EPYC, Intel Xeon).", "r²SCAN+rVV10 relaxation, 5 runs (111 atoms): 102 to 324 s each on 8 vCPUs (AMD EPYC).", "r²SCAN+rVV10 single point, 4 runs (111 atoms): 193 to 693 s each on 8 vCPUs (AMD EPYC).", "rev-vdW-DF2 and RPBE single points, 2 runs (111 atoms): 70 to 91 s each on 8 vCPUs (AMD EPYC).", "HSE06 single point, 2 runs (111 atoms): 15 to 16 s each on one H200.", "ωB97M-V single point, 2 runs (111 atoms): 29 to 35 s each on one H200."]}